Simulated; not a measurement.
{"subject": "Diffusion of one Si adatom on Rh(111)", "series": ["Adatoms on Rh(111), in which the adatom changes", "Si adatoms on metals' close-packed faces, in which the substrate's metal changes"], "substrate": "The cell has Rh₆₄ and one adatom, in 10.69 × 10.69 Å at 60°, and is 22.1 Å high. It was cut from the fcc crystal (a = 3.780 Å in PBEsol), with close-packed rows along x, and its lowest 32 atoms are held. The clean slab was relaxed in each semilocal method, also from one random shake, which found nothing lower by over 0.02 eV. No other reconstruction was tried, whatever the real face does.", "method": {"PBEsol": "Plane-wave PAW in the DFT code, with a cutoff of 420 eV (the middle of a smooth one), 3 × 3 k-points centred on Γ, Gaussian smearing of 0.15 eV extrapolated to zero, and a dipole correction. Sites and saddles were run without spin, unless a test of each found a lower magnetic state. Each site and saddle is converged to 0.03 eV/Å on DFT's own forces, and each saddle's DFT curvature along its path is negative or nearly zero, unless a doubt says otherwise. Forces had an SCF tolerance of 1e-6 eV an atom, which is looser than the default. Each energy had the default, and the program's search for lower electronic states. In a magnetic slab that search keeps the order of the slab's moments.", "r²SCAN+rVV10": "Converged in the same way at its own lattice constant (+0.2%), with a cutoff of 450 eV. Its points began at PBEsol's, and it had no search of its own for other sites or paths.", "RPBE": "Converged in the same way at its own lattice constant (+1.9%), with a cutoff of 420 eV. Its points began at PBEsol's, and it had no search of its own for other sites or paths.", "search": "The learned potential PET-MAD-S v1.6.0, corrected to this case's 9 PBEsol points, proposed the structures. From 6 unlike places it found 2 sites and traced 2 paths between sites, and 4 exchanges with one surface atom, of which DFT followed the lowest if it came within about 0.6 eV of the hops. Every energy here is DFT's, but which sites a saddle joins, and the stability of each point in other directions, rest on that corrected potential. An exchange that DFT didn't follow can still end far below the adatom's lowest site.", "left_out": "The energies have no zero-point or thermal part, and no spin–orbit coupling. The cell is neutral, and the surface has no defects but those named."}, "known_errors": ["Against 87 measured barriers on flat faces, mostly of metals, r²SCAN+rVV10's median error is 26% (0.08 eV), more often too high than too low, which misses our mark of 20%. Between cases that share an adatom or a substrate and differ by over 0.1 eV, it has the right order in 169 of 186 pairs, with a mean error of 47% of the mean difference. The measurements have errors too, and those of different laboratories sometimes differ severalfold. On the 67 that all three have, the median errors are 25% in r²SCAN+rVV10, 26% in PBEsol and 19% in RPBE.", "Against 26 measured adsorption energies of metal atoms, nearly all on metals, r²SCAN+rVV10's median error is 26% (0.53 eV; always guessing the measured median gives 15%), and it binds too strongly in 21. That misses our mark of 10%.", "A harder search from other starts, begun on another potential, was made for 24 random cases of this sort. It changed none of 31 barriers by over 0.03 eV, and 2 more had a value in only one of the searches. Rearranged structures are only met by chance, and it met one over 0.1 eV below the usual search's lowest in 1 of those cases. In one its lowest site was 1.6 eV (20%) higher.", "In 15 random cases on flat metals, two more layers with a finer k-mesh and more vacuum changed barriers by a mean of 0.01 eV (2% of their mean size) and at most 0.03 eV, and adsorption energies by a mean of 0.04 eV (1% or less of their mean size) and at most 0.14 eV. In 1 case the larger cell gave no barrier. In one more the two cells' lowest sites were unlike structures, 2.8 eV apart.", "In 11 random cases on flat metals, a wider cell changed barriers by a mean of 0.01 eV (3% of their mean size) and at most 0.07 eV, and adsorption energies by a mean of 0.04 eV (1% of their mean size) and at most 0.11 eV. In one more the two cells' lowest sites were unlike structures, 1.1 eV apart."], "meanings": "An adsorption energy is from the clean slab and the free atom, and is negative where the atom binds. A barrier for hopping is the highest saddle on the lowest route that was found from the adatom's lowest site to a copy of it, less that site's energy. A structure counts as rearranged, and not as a site, if an atom of the slab has left its place, or if the adatom lies over 2 Å below where it would touch the slab from above (by covalent radii).", "doubts": ["Some of these results are doubtful; see the notes after them."], "energies_eV": {"barrier for hopping, in the easiest direction": {"PBEsol": 0.319, "r²SCAN+rVV10": 0.341, "RPBE": 0.304}, "adsorption energy": {"PBEsol": -6.226, "r²SCAN+rVV10": -6.084, "RPBE": -5.331}}, "agreement_between_methods": ["The barrier for hopping spans 0.037 eV among these 3 methods, or 12% of their mean size.", "The adsorption energy spans 0.895 eV among these 3 methods, or 15% of their mean size.", "They agree on the sign of each energy that more than one of them gives."], "rates_per_second": {"about": "At 25, 100, 250 and 400 °C, for crossing one copy of that saddle from the site that its barrier counts from, by transition-state theory with no tunnelling or recrossing. Every method takes PBEsol's prefactors, which treat the adatom alone, on a held slab, as a quantum harmonic oscillator. The prefactors haven't been checked against measurements, and an error of 0.1 eV in a barrier changes a rate 49-fold at 25 °C and 5.6-fold at 400 °C.", "hopping, in the easiest direction": {"prefactor": "5.4e12, 5.3e12, 5.3e12, 5.3e12 (from vibrations of 6.6, 6.6 and 10.4 THz at the site, and 8.1 and 10.5 THz across the saddle)", "PBEsol": "2.2e7, 2.6e8, 4.5e9, 2.2e10", "r²SCAN+rVV10": "9.2e6, 1.3e8, 2.7e9, 1.5e10", "RPBE": "3.9e7, 4.2e8, 6.2e9, 2.8e10", "fastest_over_slowest": "4.2, 3.2, 2.3, 1.9"}}, "routes_in_PBEsol": {"barrier for hopping, in the easiest direction": "Routes of this height span the whole plane. On the corrected potential one of them has 2 moves, of 1.5 and 1.5 Å, and advances by (-2.7, 0.0) Å."}, "sites_and_saddles_in_PBEsol": {"lowest site": {"place": "an hcp hollow (above an atom of the second layer)", "nearest_neighbours_A": "3 Rh at 2.29", "height_over_the_clean_slab's_outermost_atom_A": 1.67, "most_displaced_atom_of_the_slab": "Rh, by 0.11 Å", "adatom's_Bader_charge_e": 0.87, "adatom's_Hirshfeld_moment_muB": 0.0, "change_in_the_work_function_eV": -0.13, "atoms_around_the_adatom_A": "Si 0.00 0.00 0.00; Rh 1.41 0.82 -1.61; Rh 0.00 -1.63 -1.61; Rh -1.41 0.81 -1.61; Rh 0.00 3.11 -1.66; Rh 2.69 -1.56 -1.66; Rh -2.70 -1.56 -1.66; Rh 0.00 0.00 -3.81"}, "saddle of the hop": {"energy_over_the_lowest_site_eV": 0.319, "place": "a bridge", "nearest_neighbours_A": "2 Rh at 2.24", "height_over_the_clean_slab's_outermost_atom_A": 1.75, "most_displaced_atom_of_the_slab": "Rh, by 0.11 Å", "adatom's_Bader_charge_e": 0.82, "adatom's_Hirshfeld_moment_muB": 0.0, "change_in_the_work_function_eV": -0.12, "adatom's_rough_share_of_the_motion_along_the_path": 0.92, "atoms_around_the_adatom_A": "Si 0.00 0.00 0.00; Rh 0.69 1.26 -1.72; Rh -0.75 -1.23 -1.72; Rh 1.94 -1.12 -1.67; Rh -2.04 1.18 -1.69; Rh 3.32 1.19 -1.75; Rh 0.63 -3.48 -1.75; Rh -0.72 0.41 -3.89; Rh -0.72 3.52 -1.75; Rh -3.41 -1.14 -1.75"}, "other site 1": {"energy_over_the_lowest_site_eV": 0.104, "place": "an fcc hollow (above no atom of the second layer)", "nearest_neighbours_A": "3 Rh at 2.30", "height_over_the_clean_slab's_outermost_atom_A": 1.75, "most_displaced_atom_of_the_slab": "Rh, by 0.09 Å", "adatom's_Bader_charge_e": 0.82, "adatom's_Hirshfeld_moment_muB": 0.0, "change_in_the_work_function_eV": -0.11, "atoms_around_the_adatom_A": "Si 0.00 0.00 0.00; Rh -1.37 -0.79 -1.68; Rh 0.00 1.58 -1.67; Rh 1.37 -0.79 -1.67; Rh -2.69 1.56 -1.74; Rh 0.00 -3.11 -1.74; Rh 2.70 1.56 -1.74; Rh -1.33 0.77 -3.89; Rh 0.00 -1.54 -3.89; Rh 1.33 0.77 -3.89"}}, "clean_surface": {"work_function_eV": {"PBEsol": 5.29, "r²SCAN+rVV10": 5.21, "RPBE": 4.95}, "top_layer's_d_band_centre_from_the_Fermi_level_eV": {"PBEsol": {"Rh": -1.87}}, "largest_Hirshfeld_moment_of_an_atom_muB": {"PBEsol": 0.0, "r²SCAN+rVV10": 0.5, "RPBE": 0.0}}, "free_atom": {"moment_muB": {"PBEsol": 2.0, "r²SCAN+rVV10": 2.0, "RPBE": 2.0}}, "notes_on_the_results": {"doubts": ["The clean slab is magnetic in r²SCAN+rVV10 (up to 0.50 μB on an atom), but not in PBEsol and RPBE. That magnetism may be an error of the functional, which its values then carry."]}, "run_times": ["r²SCAN+rVV10 relaxation of a bulk metal in the DFT code (1 atoms): 9 s on 8 vCPUs (AMD EPYC).", "r²SCAN+rVV10 relaxation of a clean slab (64 atoms): 1,197 s on 16 vCPUs (AMD EPYC).", "PBEsol relaxation of a bulk metal in the DFT code (1 atoms): 8 s on 8 vCPUs (AMD EPYC).", "PBEsol relaxation of a clean slab, 2 runs (64 atoms): 31 to 162 s each on 16 vCPUs (AMD EPYC).", "search for sites and paths on the learned potential PET-MAD-S v1.6.0 (65 atoms): 186 s on 8 vCPUs (AMD EPYC).", "PBEsol single points that steer the search in the DFT code (65 atoms): 191 s on 16 vCPUs (AMD EPYC 9755).", "search for sites and paths on the learned potential PET-MAD-S v1.6.0, corrected to the DFT points so far, 2 runs (65 atoms): 244 to 436 s each on 8 vCPUs (AMD EPYC).", "PBEsol points that settle a minimum, and its search for lower states, in the DFT code, 2 runs (65 atoms): 182 to 206 s each on 16 vCPUs (AMD EPYC).", "PBEsol points that settle a saddle, and its search for lower states, in the DFT code (65 atoms): 367 s on 16 vCPUs (AMD EPYC).", "PBEsol single point of a clean slab, with the search for lower states, in the DFT code (64 atoms): 168 s on 16 vCPUs (AMD EPYC).", "PBEsol states of a free atom in the DFT code (1 atoms): 39 s on 8 vCPUs (AMD EPYC).", "PBEsol single points for the adatom's vibrations in the DFT code, 2 runs (65 atoms): 209 to 211 s each on 16 vCPUs (AMD EPYC 9755).", "r²SCAN+rVV10 single point of a clean slab, with the search for lower states, in the DFT code (64 atoms): 282 s on 16 vCPUs (AMD EPYC).", "r²SCAN+rVV10 states of a free atom in the DFT code (1 atoms): 172 s on 8 vCPUs (AMD EPYC).", "r²SCAN+rVV10 points that settle a minimum, and its search for lower states, in the DFT code, 2 runs (65 atoms): 388 to 965 s each on 16 vCPUs (AMD EPYC, Intel Xeon).", "r²SCAN+rVV10 points that settle a saddle, and its search for lower states, in the DFT code (65 atoms): 749 s on 16 vCPUs (AMD EPYC).", "RPBE relaxation of a bulk metal in the DFT code (1 atoms): 8 s on 8 vCPUs (AMD EPYC).", "RPBE relaxation of a clean slab, 2 runs (64 atoms): 42 to 255 s each on 16 vCPUs (AMD EPYC).", "RPBE single point of a clean slab, with the search for lower states, in the DFT code (64 atoms): 211 s on 16 vCPUs (AMD EPYC).", "RPBE states of a free atom in the DFT code (1 atoms): 31 s on 8 vCPUs (AMD EPYC).", "RPBE points that settle a minimum, and its search for lower states, in the DFT code, 2 runs (65 atoms): 445 to 500 s each on 16 vCPUs (Intel Xeon).", "RPBE points that settle a saddle, and its search for lower states, in the DFT code (65 atoms): 394 s on 16 vCPUs (AMD EPYC)."]}